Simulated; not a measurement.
{"formula": "RbK2PaF8", "space_group": "I-4m2", "property": "relaxed structure and formation energy", "method": {"name": "r²SCAN", "program": "dft", "known_error": "On compounds of Pa to Cm in our tests, with or without rVV10, it missed over 50 measured formation enthalpies by 0.07 to 0.08 eV per atom and 147 volumes by 2.2% on average. Its competing phases and elements may have used any of our builds. Put on one zero, their energies agreed within 0.13 meV per atom in nine of ten, but about one magnetic run in fifty ended in another state."}, "notes": ["A learned potential took the relaxation's first steps, and DFT finished it. No distortion of lower symmetry was looked for, except any that an order of spins or orbitals brings, so the crystal may be unstable against one.", "The values with spin–orbit coupling rest on a further run, with no atom moved. All the others leave it out. With Pa to Cm we haven't tested the coupling's effect on the formation energy against measurement, and it can differ much between functionals and between programs.", "The hull is built from a list of measured and predicted phases of these elements, in the same method. Most of those were relaxed by a learned potential and then loosely by DFT, which in a few left the potential's cell as it was.", "In our tests the cohesive energies of Th to Cm missed by up to 1 eV per atom.", "A label such as K1 counts that element's sites, in the structure's order.", "The formation energy is relative to bcc Rb, bcc K, tetragonal Pa and F₂ molecules.", "Our list of phases has no other structure of this formula, so none was compared.", "Few compounds of Pa have been made, so a missing competing phase is likelier than usual.", "Protactinium has no stable isotope, so this crystal is radioactive.", "Where empty 5f levels set the gap, that in r²SCAN can be far narrower than a hybrid functional's, and we haven't tested it against measurement.", "With spin–orbit coupling a gap in r²SCAN is usually too narrow, so it needn't be nearer the real one than the gap without."], "structure": {"cell": {"a": 5.965, "c": 12.114}, "sites": [["Rb", "2a", 0, 0, 0], ["K", "2b", 0, 0, 0.5], ["K", "2c", 0, 0.5, 0.25], ["Pa", "2d", 0, 0.5, 0.75], ["F", "16j", 0.212, 0.2828, 0.6445]], "relaxed_in": "r²SCAN", "before_relaxation": {"source": "a calculated one from the Alexandria database", "space_group": "I-4m2", "cell": {"a": 6.057, "c": 12.25}, "sites": [["Rb", "2a", 0, 0, 0], ["K", "2b", 0, 0, 0.5], ["K", "2c", 0, 0.5, 0.25], ["Pa", "2d", 0, 0.5, 0.75], ["F", "16j", 0.2105, 0.2849, 0.6448]]}}, "values": {"formation_energy_eV_per_atom": -3.652, "energy_above_hull_meV_per_atom": 6, "cohesive_energy_eV_per_atom": 4.97, "band_gap_eV": 5.05, "gap_is_direct": false, "least_direct_gap_eV": 5.06, "density_g_per_cm3": 4.21, "volume_Å3_per_atom": 17.96, "magnetic_order": "none", "formation_energy_with_spin_orbit_eV_per_atom": -3.662, "band_gap_with_spin_orbit_eV": 4.82, "least_direct_gap_with_spin_orbit_eV": 4.82, "dimensions_of_bonding": 3, "is_polar": false, "nearest_neighbours_Å": {"Pa–F": 2.22, "K–F": 2.73, "Rb–F": 2.77}, "neighbours": {"Rb": "8 F at 2.77 Å [distorted RbF₈ cube]", "K1": "8 F at 2.74 Å [distorted KF₈ cube]", "K2": "8 F at 2.73 Å [distorted KF₈ cube]", "Pa": "8 F at 2.22 Å [PaF₈ cube]", "F": "1 Pa at 2.22 Å, 2 K at 2.73 and 2.74 Å and 1 Rb at 2.77 Å"}, "lowest_mixture_of_other_formulas": [{"formula": "K3PaF8", "space_group": "I4/mmm", "share_of_atoms": 0.667, "formation_energy_eV_per_atom": -3.665, "structure_is_by_analogy": true}, {"formula": "Rb3PaF8", "space_group": "I4/mmm", "share_of_atoms": 0.333, "formation_energy_eV_per_atom": -3.644, "structure_is_by_analogy": true}], "energy_above_that_mixture_meV_per_atom": 6}, "notes_on_the_results": {"notes": ["No moments survive from a start with parallel spins.", "The band gap is indirect, from the zone-boundary point k = (0, 0, 1) to Γ. The least direct gap lies at the zone-boundary point k = (0, 0, 1). Here k is in the reciprocal axes of the conventional cell."]}, "run_times": {"relaxation_and_ground_state": ["The learned potential PET-MAD, first guess at the structure, which DFT may not use (12 atoms): 9 s on 4 vCPUs (AMD EPYC).", "r²SCAN single point, 3 runs (12 atoms): from 9 s (32 k-points) to 22 s (200 k-points) on 4 vCPUs (Intel Xeon), summing to 51 s.", "r²SCAN relaxation (12 atoms, 75 k-points, 5 steps): 21 s on 4 vCPUs (Intel Xeon).", "r²SCAN single point with band energies, 2 runs (12 atoms, 75 k-points): 19 s (bands at 29 k-points) and 39 s (bands at 49 k-points) on 4 vCPUs (Intel Xeon).", "r²SCAN+SOC single point with band energies (12 atoms, 32 k-points, bands at 9 k-points): 29 s on 4 vCPUs (Intel Xeon).", "r²SCAN+SOC single point with band energies (12 atoms, 32 k-points, with a search for the band edges over many further k-points): 16 s on 16 vCPUs (Intel Xeon).", "Together these used 15 vCPU-minutes."]}}